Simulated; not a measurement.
{"molecule": "Ga(NHMe)", "what": "The cross section and rate for the ionisation of (methylamido)gallium by electrons, with its polarisability, in the gas", "formula": "CH4GaN", "ligands": {"NHMe": "methylamido"}, "about": "Each species is calculated as one molecule in vacuum, in its lowest form found. Molecules are chosen to fill series, and some have never been made.", "series": ["The ions of M(NHMe), in the gas", "The ions of GaX, in the gas", "The ions of GaMeₙ(NHMe), in the gas"], "method": {"structure": "The lowest form found of the neutral, a singlet, from starts that the learned potential OrbMol-v2 proposed. It was relaxed in ωB97X-D3(BJ), in PySCF.", "cross_section": "The binary-encounter-Bethe (BEB) model of Kim and Rudd (Phys. Rev. A 50, 3954), a formula with no fitted constant, on the binding and kinetic energies of Hartree–Fock orbitals from PySCF 2.15.1. Those are in def2-TZVP. The level with the largest share (100%) of the orbital that ωB97X-D3(BJ)'s ion lacks is moved to ωB97M-V's vertical ionisation energy, as is any that lies above that, and the others keep Hartree–Fock's energies, which are often too deep. The rates depend strongly on those levels, so they're rougher than the peak. It's the total over all the ions that a collision gives, but leaves out excitation followed by autoionisation. Orbitals of like energies are listed together. Atoms beyond Ne have that basis uncontracted, and SBKJC core potentials, after Huo and Kim (Chem. Phys. Lett. 319, 576). Ionisation from those cores is left out.", "on_G₀W₀'s_levels": "The same sum, on ωB97X-D3(BJ)'s orbitals in that basis, with their binding energies from PySCF's G₀W₀ (density-fitted, by analytic continuation), and with no level moved. Each estimates a band of the photoelectron spectrum, without spin–orbit coupling, though beyond about 20 eV a real band often breaks up into satellites. Levels that DFT puts deeper than 40 eV only keep DFT's energies, and are marked so. A level's make-up is Löwdin's, in the free atoms' orbitals.", "dipole_and_polarisability": "ωB97M-V without its VV10 term, in PySCF, with all electrons in x2c-TZVPPall and diffuse functions. The polarisability is the electronic part alone, from the dipole in small static fields."}, "checks_against_measurements": ["On 13 measured peak cross sections of main-group molecules (etchants, CO2 and halides of Si, Ga, Ge and Sn), BEB on Hartree–Fock's levels is off by a mean of 1.54 Å² (20.6%), and it misses the limits that were set beforehand (20% in values, 50% in their differences, and 85% of those with the right sign). Its mean signed error is -9.8%, and its largest is 3.71 Å². Its differences between related molecules are 38% off, and 10 of the 11 that are clearly not zero have the right sign. On those 13, BEB on G₀W₀'s levels is off by 22.7%, and misses the limits too. On 7 more (alcohols, oxides of nitrogen and C2H2), which are too few to judge, the two are off by 12.5% and 20.6%, or 16.1% and 19.5% with a rough value for SiMe4.", "The rates, and the cross sections away from the peak, aren't checked.", "On 240 measured photoelectron bands up to 20 eV, of 50 small closed-shell molecules with no metal (matched in order), G₀W₀ is off by a mean of 0.24 eV (1.6%) and at most 1.0 eV, which passes the limit of 3% that was set beforehand. On 58 measured first bands of closed shells, many with heavy atoms, G₀W₀ is off by a mean of 0.15 eV (1.3%) and at most 0.5 eV, which passes the limit of 3% that was set beforehand. Radicals' aren't checked.", "On 16 measured polarisabilities (of hydrides, halides, three metallocenes and OsO4), ωB97M-V is off by a mean of 0.31 Å³ (3.6%), which passes the limit of 6% that was set beforehand, as do its trends. It had no case like this one, so this counts as unchecked."], "vertical_ionisation_energy_eV": {"ωB97M-V": 8.48, "PBE0-D3(BJ)": 8.39, "r²SCAN-D4": 8.38, "B2GP-PLYP-D3(BJ)": 8.51, "CCSD(T)": 8.58}, "Hartree–Fock_orbitals_[binding_eV,kinetic_eV,electrons]": [[8.6, 25.4, 2], [9.5, 39.9, 2, "moved to the ionisation energy"], [13.6, 32.1, 2], [15.3, 38.1, 2], [15.6, 26.9, 2], [17.3, 32.6, 2], [23.8, 41.1, 2], [30.2, 172.3, 2], [31.1, 352.3, 8], [31.7, 222.7, 2], [122.3, 166.7, 6], [178.4, 88.7, 2], [305.9, 436.0, 2], [422.2, 601.9, 2]], "BEB_cross_section_Å²": {"10 eV": 0.565, "12 eV": 1.33, "15 eV": 2.37, "20 eV": 4.24, "30 eV": 6.7, "50 eV": 8.62, "70 eV": 8.95, "100 eV": 8.63, "200 eV": 6.9, "500 eV": 4.22, "1000 eV": 2.64}, "its_peak": {"eV": 70, "Å²": 8.95}, "BEB_rate_coefficient_for_Maxwellian_electrons_m³_per_s": {"kT = 2 eV": {"value": 6.3e-16, "with_the_methods'_highest_and_lowest_ionisation_energies": [6.1e-16, 6.5e-16]}, "kT = 3 eV": {"value": 3.6e-15, "with_the_methods'_highest_and_lowest_ionisation_energies": [3.6e-15, 3.7e-15]}, "kT = 5 eV": {"value": 1.8e-14, "with_the_methods'_highest_and_lowest_ionisation_energies": [1.7e-14, 1.8e-14]}, "kT = 10 eV": {"value": 7.4e-14, "with_the_methods'_highest_and_lowest_ionisation_energies": [7.3e-14, 7.4e-14]}}, "on_G₀W₀'s_levels": {"G₀W₀_levels_[binding_eV,kinetic_eV,electrons,make-up]": [[8.7, 41.1, 2, "76% N 2p"], [8.8, 32.1, 2, "50% Ga 4s, 21% Ga 4p"], [13.0, 31.5, 2, "32% C 2p, 32% H 1s"], [14.4, 39.0, 2, "44% N 2p, 28% C 2p"], [14.7, 27.5, 2, "55% C 2p, 30% H 1s"], [16.1, 34.4, 2, "41% N 2p, 26% C 2p"], [21.3, 48.0, 2, "34% H 1s, 28% C 2s"], [25.6, 348.2, 10, "98% Ga 3d"], [26.7, 65.1, 2, "46% N 2s"], [104.4, 165.6, 6, "100% Ga 3p", "DFT's"], [155.2, 87.9, 2, "100% Ga 3s", "DFT's"], [279.9, 435.5, 2, "99% C 1s", "DFT's"], [391.1, 601.4, 2, "100% N 1s", "DFT's"]], "BEB_cross_section_Å²": {"10 eV": 0.424, "12 eV": 1.1, "15 eV": 2.16, "20 eV": 4.16, "30 eV": 6.82, "50 eV": 8.96, "70 eV": 9.37, "100 eV": 9.09, "200 eV": 7.36, "500 eV": 4.53, "1000 eV": 2.85}, "its_peak": {"eV": 72, "Å²": 9.37}, "BEB_rate_coefficient_for_Maxwellian_electrons_m³_per_s": {"kT = 2 eV": 5.2e-16, "kT = 3 eV": 3.2e-15, "kT = 5 eV": 1.7e-14, "kT = 10 eV": 7.3e-14}, "agreement": "Its first level, at 8.72 eV, is 3% above ωB97M-V's vertical ionisation energy. Its peak is 5% above that on Hartree–Fock's levels, and its rate at kT = 3 eV is 11% below theirs."}, "in_ωB97M-V": {"dipole_moment_D": 0.73, "mean_polarisability_Å³": 8.82}, "atoms_in_ωB97X-D3(BJ)_Å": "Ga 0.000 0.000 0.000; C 1.915 0.021 -2.242; N 1.629 -0.315 -0.855; H 1.032 0.481 -2.700; H 2.737 0.741 -2.341; H 2.164 -0.860 -2.847; H 2.419 -0.743 -0.393", "run_times": ["ωB97X-D3(BJ) relaxations of a neutral species, with its vibrations, and its single points in four functionals and with spin–orbit coupling, and its ions at that structure, its Hartree–Fock orbitals and its dipole in small fields, in PySCF (7 atoms): 156 s on 4 vCPUs (AMD EPYC).", "ωB97X-D3(BJ) single points of a neutral and its cation, with the neutral's Hartree–Fock orbitals and G0W0 levels, in PySCF (7 atoms): 34 s on 4 vCPUs (AMD EPYC)."]}